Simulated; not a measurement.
{"property": "binding of a point defect to a dislocation", "host": "Si", "host_structure": "diamond-cubic", "dislocation": "90° Shockley partial", "burgers_vector": "1/6⟨112⟩, 2.22 Å long", "line": "⟨110⟩", "glide_plane": "{111}", "form": "glide set, with the single-period reconstruction, which in r²SCAN lies 0.06 eV/Å above the lowest form found", "defect": "Hf in place of Si", "series": ["Substitutes for Si, and its vacancy, at the 90° Shockley partial (single period) in Si, by defect", "Hf in place of Si at the dislocations of Si, by dislocation", "Substitutional Hf at the 90° Shockley partial (single period) in diamond-cubic elements, by host"], "definition": "The defect's energy in the perfect crystal less that at its best place found at the core, each over the same cell without it, so that a positive value means attraction. The defect is defined by the atoms added and removed, and may take any shape. The main value has the Fermi level at the middle of each method's own gap, and on each side the charge that HSE06 makes stable there, among those found. The cores' own bands keep their filling.", "cell": "A periodic cell of 576 atoms, 15.4 Å long along the line, has two straight dislocations of opposite sign, joined by a ribbon of intrinsic stacking fault. Each lies 19 Å from the nearest other, and the cell was strained to cancel its mean stress, except along the line. One dislocation takes the defect.", "method": "Plane-wave PAW DFT in our DFT code, at 0 K, with no vibrations or spin–orbit coupling. Every run has a cutoff of 330 eV (the middle of its fade, and below the program's default for many elements) and Gaussian smearing of 0.01 eV. r²SCAN relaxed the structures, at its own lattice. The values in HSE06 and a dielectric-dependent r²SCAN hybrid (8.5% exact exchange, which is 1/ε∞ in r²SCAN) are single points on those. Each supercell's energy follows our DFT code's search for lower electronic states, magnetic ones included. The reference is a perfect supercell of 576 atoms with the same length along the line. Forces are under 0.02 eV/Å, at the k-point (¼, ¼, ¼). Charged cells have Kumagai and Oba's correction, with r²SCAN's static permittivity (a mean of 11.7), and the two cells are aligned by the potential at the atoms farthest from the cores. A charge counts only where our own test finds its carriers bound to the defect, and not spread through the cell or along a core. A carrier that only a hybrid's own relaxation would trap is missed.", "search": "At the core the learned potential PET-MAD made 64 relaxations, from unlike sites and from random leaps. At each charge of the main search another learned potential relaxed 44 starts. DFT relaxed 18 structures: the lowest of those and some sites picked for their strain or bonding, and at other charges its own lowest and some with a bond opened. The perfect crystal was searched likewise, with 11 in DFT.", "known_errors": "This kind of calculation missed its small check against measurements. In Si, r²SCAN binds neutral O 44% and neutral B 90% more strongly than measured, and neutral Au 53% more weakly, though measurements average over sites. A weaker check of sites, mostly against images of nitride alloys, passed with 9 of 10: in eight cases in GaN, AlN and diamond (four from one experiment) r²SCAN puts the solute on the observed side of the core, as its size alone would, and in GaN it picks the dislocation that gathers more Al, but not the one that gathers more Mg. Binding energies in other hosts, and the charge levels, are unchecked. In 15 repeats, a cell with 1.8 times the atoms changed r²SCAN's binding by 0.025 eV (3%) on average, and by up to 0.08 eV (20%) for a charged dopant in GaAs. In 5, a longer line changed it by 0.016 eV (1%) on average. In 29 random cases, two searches from different seeds, one twice as wide and neither with exchanges of atoms, gave main values within 0.05 eV in 25. For a vacancy and an interstitial in SiC they differed by 0.6 and 0.7 eV (19 and 66%). In 6 cases the energy at some charge differed by over 0.1 eV, so the other charges and the levels are less sure. On 67 bindings in 14 semiconductors, r²SCAN in VASP differed by 0.024 eV (2%) on average, and at most by 0.18 eV (43%), for Cu in InP. That leaves out five in which VASP ended in another spin state, and those in which it gave no value. In 58 tests of r²SCAN, PBEsol and RPBE on small cells, these settings gave forces within 0.5% of those at 600 eV with the default cores.", "charge": {"at_the_core": 0, "in_the_perfect_crystal": 0}, "binding_energy_eV": {"r²SCAN": 1.77, "HSE06": 1.79, "dielectric-dependent r²SCAN hybrid": 1.73}, "agreement": "All find attraction. They span 0.06 eV, or 3% of their mean size.", "by_charge": {"+2": {"r²SCAN at the core": "leaves holes in a band", "r²SCAN in the perfect crystal": "9 Si at 2.57–3.16 Å, 0.0 μB, and metastable, as freeing carriers to a band gains 0.43 eV"}, "+1": {"r²SCAN at the core": "not calculated", "r²SCAN in the perfect crystal": "9 Si at 2.56–3.13 Å, 1.0 μB, and metastable, as freeing carriers to a band gains 0.43 eV"}, "0": {"r²SCAN at the core": "9 Si at 2.57–3.16 Å, 0.0 μB", "r²SCAN in the perfect crystal": "4 Si at 2.58–2.59 Å, 0.0 μB", "binding_eV": {"r²SCAN": 1.77, "HSE06": 1.79}}, "−1": {"r²SCAN at the core": "6 Si at 2.58–3.20 Å, 1.0 μB", "r²SCAN in the perfect crystal": "not calculated"}, "−2": {"r²SCAN at the core": "7 Si at 2.59–3.20 Å, 0.0 μB", "r²SCAN in the perfect crystal": "leaves electrons in a band"}}, "charge_levels": {"about": "Transitions between the charges that count, in eV above the perfect crystal's valence edge, so with no shallow, hydrogen-like ones. HSE06 has only the charges that r²SCAN makes stable in or near its gap, at the core or in the crystal. The core's are given only within the window in which the clean core stays neutral, as judged by the clean array's bands and by opening a bond to trap two carriers.", "r²SCAN": {"crystal's_gap": 0.77, "in_the_perfect_crystal": "none found", "window": [0.08, 0.59], "at_the_core": {"0/−1": 0.52}, "binding_eV_with_the_Fermi_level_at_the_window's_ends": [1.77, 1.84]}, "HSE06": {"crystal's_gap": 1.15, "in_the_perfect_crystal": "none found", "window": [0.1, 0.98], "at_the_core": {"0/−1": 0.75, "−1/−2": 0.85}, "binding_eV_with_the_Fermi_level_at_the_window's_ends": [1.79, 2.15]}}, "by_place": {"about": "r²SCAN's binding at each unlike place that it relaxed, with the charge 0 there and in the perfect crystal.", "columns": ["x from the core's middle (Å)", "y", "the clean site's volume (% over the crystal's)", "nearest atoms", "binding (eV)"], "rows": [[0.7, 0.5, -1.2, "9 Si at 2.57–3.16 Å", 1.77], [0.6, -0.6, -1.2, "7 Si at 2.58–3.14 Å", 1.68], [1.7, -0.1, 0.8, "7 Si at 2.60–3.24 Å", 1.45], [-0.5, 0.4, 0.0, "7 Si at 2.57–3.18 Å", 1.36], [-2.4, 0.7, 1.1, "6 Si at 2.58–3.22 Å", 1.32], [0.6, 3.4, 6.3, "4 Si at 2.60–2.65 Å", 0.74], [-8.3, 9.9, 0.0, "4 Si at 2.58–2.59 Å", 0.02, "between the dislocations"], [-0.4, -2.9, -6.1, "6 Si at 2.47–2.92 Å", -0.05]]}, "structures_in_r²SCAN": {"about": "Of the main states. Atoms are given in Å from the guest, with z along the line, and at the core y normal to {111}. The crystal's nearest neighbours are 2.36 Å apart. A Löwdin charge depends on its basis, and suits only a comparison of the two places.", "clean_core": {"period_ang": 3.85, "in_7.70_ang_of_line": {"rings_of_3_4_5_or_7_atoms": {"5": 2, "7": 6}, "atoms_without_their_four_usual_neighbours": {}}, "shortest_and_longest_bonds_ang": {"Si–Si": [2.31, 2.45]}, "least_and_greatest_bond_angle_deg": [97, 134]}, "at_the_core": {"ang_from_the_core's_middle": 0.9, "side": "away from the extra half-plane (stretched)", "clean_site's_Voronoi_volume_percent_over_the_crystal's": -1.2, "clean_site's_neighbours": {"Si": 4}, "electron's_potential_energy_at_the_clean_site_over_the_far_atoms'_eV": -0.08, "nearest_atoms": "9 Si at 2.57–3.16 Å", "ang_off_its_site": 1.27, "host_atoms_that_moved_over_0.3_bonds": 0, "Lowdin_charge_e": 0.46, "moment_added_to_the_cell_muB": 0.0, "atoms": ["Hf 0.00 0.00 0.00", "Si 1.90 -0.17 -1.73", "Si 1.37 -0.27 2.21", "Si -1.78 -1.06 1.64", "Si -2.76 -0.20 -0.40", "Si -0.03 2.89 -0.04", "Si 0.87 -2.84 -0.03", "Si 1.15 2.13 1.96", "Si -1.68 -1.08 -2.43", "Si 1.21 2.14 -1.98", "Si -2.40 2.16 -0.17", "Si 0.60 -1.04 -3.41", "Si -1.09 -4.09 -0.16"]}, "in_the_perfect_crystal": {"nearest_atoms": "4 Si at 2.58–2.59 Å", "ang_off_its_site": 0.01, "host_atoms_that_moved_over_0.3_bonds": 0, "Lowdin_charge_e": 0.87, "moment_added_to_the_cell_muB": 0.0, "relaxation_volume_from_the_cell's_pressure_ang3": 14.7, "atoms": ["Hf 0.00 0.00 0.00", "Si 1.23 -0.87 2.10", "Si 1.23 -0.87 -2.10", "Si -2.43 -0.87 0.00", "Si 0.01 2.59 0.00", "Si 0.00 0.00 3.89", "Si 0.00 0.00 -3.89", "Si -3.38 0.00 1.96", "Si -1.12 3.19 1.96", "Si -3.38 0.00 -1.96", "Si -1.12 3.19 -1.96", "Si 2.27 3.19 0.00", "Si -2.25 -3.20 0.00", "Si 3.40 0.00 1.95", "Si 3.40 0.00 -1.95", "Si 1.14 -3.20 1.95", "Si 1.14 -3.20 -1.95"]}}, "run_times": ["r²SCAN relaxation of the host alone in the dipole's cell, with a search for lower electronic states, in our DFT code (576 atoms): 340 s on 32 vCPUs (AMD EPYC).", "a search of a defect's sites and shapes, with the learned potential PET-MAD, 2 runs (576 atoms): 361 to 374 s each on 16 vCPUs (AMD EPYC, Intel Xeon).", "r²SCAN relaxation of the defect in the dipole's cell, with a search for lower electronic states, in our DFT code, 18 runs (576 atoms): 36 to 101 s each on one H100.", "relaxations with a learned potential, and not DFT, 8 runs (576 atoms): 5 to 9 s each on one shared H100.", "r²SCAN relaxation of the host after the guest has left, in the dipole's cell, with a search for lower electronic states, in our DFT code, 2 runs (576 atoms): 29 to 33 s each on one H100.", "HSE06 single point of the defect in the dipole's cell, with a search for lower electronic states, in our DFT code, 3 runs (576 atoms): 55 s each on one H100.", "HSE06 single point of the host alone in the dipole's cell, with a search for lower electronic states, in our DFT code (576 atoms): 47 s on one H200.", "r²SCAN relaxation of carriers that the clean core traps, in the dipole's cell, with a search for lower electronic states, in our DFT code, 2 runs (576 atoms): 328 to 1,663 s each on 32 vCPUs (AMD EPYC).", "dielectric-dependent r²SCAN hybrid single point of the defect in the dipole's cell, with a search for lower electronic states, in our DFT code (576 atoms): 75 s on one H100.", "dielectric-dependent r²SCAN hybrid single point of the host alone in the dipole's cell, with a search for lower electronic states, in our DFT code (576 atoms): 59 s on one H200.", "r²SCAN relaxation of the host alone in the perfect supercell, with a search for lower electronic states, in our DFT code (576 atoms): 321 s on 32 vCPUs (AMD EPYC).", "r²SCAN relaxation of the defect in the perfect supercell, with a search for lower electronic states, in our DFT code, 11 runs (576 atoms): 37 to 54 s each on one H100.", "HSE06 single point of the defect in the perfect supercell, with a search for lower electronic states, in our DFT code, 2 runs (576 atoms): 53 to 64 s each on one H100.", "HSE06 single point of the host alone in the perfect supercell, with a search for lower electronic states, in our DFT code (576 atoms): 47 s on one H100.", "dielectric-dependent r²SCAN hybrid single point of the defect in the perfect supercell, with a search for lower electronic states, in our DFT code (576 atoms): 70 s on one H100.", "dielectric-dependent r²SCAN hybrid single point of the host alone in the perfect supercell, with a search for lower electronic states, in our DFT code (576 atoms): 56 s on one H200."]}